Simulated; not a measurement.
{"formula": "C7H13ClN2O", "space_group": "P-1", "property": "band gap", "method": {"name": "HSE06, without phonons or spin–orbit coupling, but for the values that name the coupling", "program": "dft", "known_error": "In our tests on crystals of molecules or rare-gas atoms, HSE06's gap was 2 to 4.6 eV narrower than our G₀W₀'s and 3.8 narrower than one measured band gap, though 0.3 above one edge of absorption."}, "notes": ["HSE06's band edges were sought on its k-mesh, at points where the ground state's bands lie at or near their edges, and where its own levels pointed to a narrower gap. So a place that symmetry doesn't fix is usually taken from those bands, and is only rough.", "Coordinates of k are in the reciprocal axes of the conventional cell."], "values": {"band_gap_eV": 4.2, "gap_type": "indirect", "valence_top_at": "zone-boundary point k = (0.5, 0, 0.5)", "conduction_bottom_at": "zone-boundary point k = (0, 0.5, 0)", "least_direct_gap_eV": 4.37, "least_direct_gap_at": "near k = (0.53, 0.17, −0.35)", "band_gap_with_spin_orbit_eV": 4.2}, "structure": {"cell": {"a": 6.61, "b": 6.881, "c": 9.798, "alpha": 89.18, "beta": 87.59, "gamma": 73.1}, "sites": [["C", "2i", 0.0409, 0.142, 0.3334], ["C", "2i", 0.1126, 0.2414, 0.0942], ["C", "2i", 0.0871, 0.748, 0.9354], ["C", "2i", 0.1518, 0.7171, 0.0748], ["C", "2i", 0.1928, 0.2065, 0.2349], ["C", "2i", 0.2478, 0.767, 0.8274], ["C", "2i", 0.3322, 0.7513, 0.5793], ["H", "2i", 0.0436, -0.0156, 0.3177], ["H", "2i", 0.0746, 0.1641, 0.4391], ["H", "2i", 0.0364, 0.6978, 0.1529], ["H", "2i", 0.1795, 0.5764, 0.6864], ["H", "2i", 0.2217, 0.2611, 0.0126], ["H", "2i", 0.2225, 0.3455, 0.2719], ["H", "2i", 0.2768, 0.7141, 0.4827], ["H", "2i", 0.2703, 0.9186, 0.8254], ["H", "2i", 0.3454, 0.0886, 0.2338], ["H", "2i", 0.3407, 0.9069, 0.5784], ["H", "2i", 0.4002, 0.6554, 0.8438], ["H", "2i", 0.4861, 0.6456, 0.5992], ["H", "2i", 0.4998, 0.7034, 0.2652], ["O", "2i", 0.3614, 0.6829, 0.247], ["N", "2i", 0.1797, 0.729, 0.6897], ["N", "2i", 0.3383, 0.7161, 0.1069], ["Cl", "2i", 0.2289, 0.2781, 0.6539]], "relaxed_in": "r²SCAN+rVV10", "starting_structure": "a measured one from the Crystallography Open Database"}, "ground_state": {"method": "r²SCAN+rVV10", "program": "dft", "energy_above_hull_meV_per_atom": 234, "band_gap_eV": 3.25, "magnetic_order": "none"}, "notes_on_the_results": {"notes": ["Spin–orbit coupling doesn't change the gap in r²SCAN on this structure, and so is taken not to change HSE06's.", "The remaining notes are on the crystal's structure and ground state.", "Its volume ends 7% smaller than in the measured structure from which it began. The calculation leaves out thermal and zero-point expansion."]}, "run_times": {"this_property": ["HSE06 single point with band energies (48 atoms, 12 k-points, bands at 7 k-points): 20 s on 16 vCPUs (AMD EPYC).", "r²SCAN single point, 2 runs (48 atoms): 6 s (24 k-points) and 13 s (100 k-points) on 16 vCPUs (AMD EPYC).", "r²SCAN single point with band energies, 2 runs (48 atoms, 24 k-points): 11 s (bands at 108 k-points) and 18 s (bands at 59 k-points) on 16 vCPUs (AMD EPYC).", "r²SCAN+SOC single point with band energies (48 atoms, 24 k-points, with a search for the band edges over many further k-points): 16 s on 16 vCPUs (AMD EPYC).", "Together these used 22 vCPU-minutes.", "Of these, the runs added for a study of the band edges with spin–orbit coupling (methods run: r²SCAN, r²SCAN+SOC) used 17 vCPU-minutes.", "A calculation may also rest on runs that weren't added for it."]}}